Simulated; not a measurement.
{"formula": "Cs2GdYS4", "space_group": "P-3m1", "property": "relaxed structure and formation energy", "method": {"name": "r²SCAN+rVV10", "program": "dft"}, "notes": ["A learned potential took the relaxation's first steps, and DFT finished it. No distortion of lower symmetry was looked for, except any that an order of spins or orbitals brings, so the crystal may be unstable against one.", "The hull is built from a list of measured and predicted phases of these elements, in the same method. Most of those were relaxed by a learned potential and then loosely by DFT, which in a few left the potential's cell as it was.", "In our tests the cohesive energies of 22 transition metals missed by 0.4 eV per atom on average, and a compound carries its elements' errors in proportion.", "A label such as S1 counts that element's sites, in the structure's order.", "Our list of phases has no other structure of this formula, so none was compared.", "Its gap is called direct or indirect in the zone of the magnetic cell, which is twice as large as the crystal's primitive cell and folds its bands.", "The gap in r²SCAN+rVV10 is typically 20 to 30% too narrow, by our tests.", "r²SCAN+rVV10 can choose the wrong magnetic order, or give one to a crystal that really has none."], "values": {"formation_energy_eV_per_atom": -2.16, "energy_above_hull_meV_per_atom": 0, "cohesive_energy_eV_per_atom": 4.97, "band_gap_eV": 2.53, "gap_is_direct": true, "least_direct_gap_eV": 2.53, "density_g_per_cm3": 4.6, "volume_Å3_per_atom": 28.9, "magnetic_order": "antiferromagnetic", "kind_of_order_is_decided_in_this_method": true, "net_moment_μB_per_formula_unit": 0.0, "dimensions_of_bonding": 3, "is_polar": false, "nearest_neighbours_Å": {"Y–S": 2.77, "Gd–S": 2.79, "Cs–S": 3.46}, "neighbours": {"Cs": "6 S at 3.46 Å [distorted CsS₆ trigonal prism]", "Gd": "6 S at 2.79 Å [GdS₆ octahedron, angles 86 to 94°]", "Y": "6 S at 2.77 Å [YS₆ octahedron, angles 85 to 95°]", "S1": "3 Y at 2.77 Å and 3 Cs at 3.46 Å", "S2": "3 Gd at 2.79 Å and 3 Cs at 3.46 Å"}, "lowest_mixture_of_other_formulas": [{"formula": "CsYS2", "space_group": "P6_3/mmc", "share_of_atoms": 0.5, "formation_energy_eV_per_atom": -2.181, "structure_is_by_analogy": true}, {"formula": "CsGdS2", "space_group": "P6_3/mmc", "share_of_atoms": 0.5, "formation_energy_eV_per_atom": -2.139}], "energy_above_that_mixture_meV_per_atom": 0}, "structure": {"cell": {"a": 4.082, "c": 16.02}, "sites": [["Cs", "2d", "1/3", "2/3", 0.2508], ["Gd", "1a", 0, 0, 0], ["Y", "1b", 0, 0, 0.5], ["S", "2d", "1/3", "2/3", 0.5912], ["S", "2d", "1/3", "2/3", 0.907]], "relaxed_in": "r²SCAN+rVV10", "before_relaxation": {"source": "a calculated one from the Open Quantum Materials Database", "space_group": "P-3m1", "cell": {"a": 4.118, "c": 16.066}, "sites": [["Cs", "2d", "1/3", "2/3", 0.2501], ["Gd", "1a", 0, 0, 0], ["Y", "1b", 0, 0, 0.5], ["S", "2d", "1/3", "2/3", 0.5911], ["S", "2d", "1/3", "2/3", 0.9078]]}}, "notes_on_the_results": {"notes": ["Through its 6 S, Gd shares edges with 6 Gd. Through its 6 S, Y shares edges with 6 Y. That count leaves out Cs.", "The formation energy is relative to bcc Cs, ferromagnetic hcp Gd, hcp Y (ferromagnetic in r²SCAN+rVV10, unlike the real metal; the moments lower that metal by about 40 meV per Y atom) and orthorhombic S₈.", "The relaxed crystal is itself among the listed phases, one from OQMD."], "on_the_method": {"known_error": "On compounds with a large volume per atom in our tests, it missed measured formation enthalpies by 0.06 eV per atom and volumes by 1.7% on average. Its competing phases and elements may have used any of our builds. Put on one zero, their energies agreed within 0.13 meV per atom in nine of ten, but about one magnetic run in fifty ended in another state."}}, "run_times": {"relaxation_and_ground_state": ["The learned potential PET-OMat, first guess at the structure, which DFT may not use (8 atoms): 8 s on 4 vCPUs (AMD EPYC).", "r²SCAN+rVV10 single point, 5 runs (spin-polarised): from 10 s (8 atoms, 72 k-points, light settings) to 34 s (8 atoms, 225 k-points) on 4 vCPUs (Intel Xeon), summing to 88 s.", "r²SCAN+rVV10 single point, 5 runs (spin-polarised): from 13 s (16 atoms, 36 k-points, light settings) to 31 s (32 atoms, 24 k-points, light settings) on 16 vCPUs (Intel Xeon), summing to 98 s.", "r²SCAN+rVV10 relaxation (8 atoms, 72 k-points, spin-polarised, 4 steps): 12 s on 16 vCPUs (Intel Xeon).", "r²SCAN+rVV10 single point with band energies, 2 runs (16 atoms, 150 k-points, spin-polarised): 18 s (bands at 20 k-points) and 64 s (bands at 55 k-points) on 16 vCPUs.", "Together these used 58 vCPU-minutes."]}}